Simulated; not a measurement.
{"formula": "Ba2TeSe3", "space_group": "Immm", "property": "plasma frequency and Fermi velocity", "method": {"name": "r²SCAN+rVV10", "program": "The DFT code and BoltzTraP2 26.3.1", "known_error": "In our tests on 28 metals, its plasma frequencies missed the measured ones by 13% in the median and were mostly too high, most of all in the magnets Fe and FeSn, at 1.7 and 2.6 times the measured."}, "notes": ["BoltzTraP2 interpolated the bands from 1235 irreducible k-points. The sums over the Fermi surface are at 300 K, without spin–orbit coupling. The plasma frequency is Drude's, unscreened. All electrons are taken to have one mean free path λ, which isn't calculated. Correlations that make electrons heavier are left out."], "caution": "Some of these results are doubtful; see the notes after them.", "structure": {"cell": {"a": 4.34, "b": 5.388, "c": 17.029}, "sites": [["Ba", "4i", 0, 0, 0.3542], ["Te", "2a", 0, 0, 0], ["Se", "2d", 0.5, 0, 0.5], ["Se", "4i", 0, 0, 0.1656]], "relaxed_in": "r²SCAN+rVV10", "starting_structure": "a calculated one from the Alexandria database"}, "values": {"plasma_frequency_eV": 3.73, "rms_fermi_velocity_1e5_m_per_s": 10.8, "resistivity_times_mean_free_path_1e-16_ohm_m2": 46.4, "lowest_plasma_frequency_eV": 0.16, "highest_plasma_frequency_eV": 6.22, "resistivity_times_mean_free_path_along_best_axis_1e-16_ohm_m2": 19.1, "resistivity_times_mean_free_path_along_worst_axis_1e-16_ohm_m2": null}, "ground_state": {"method": "r²SCAN+rVV10", "program": "dft", "energy_above_hull_meV_per_atom": 43, "magnetic_order": "none"}, "notes_on_the_results": {"notes": ["The plasma frequency is 6.22 eV along b, 1.70 along a and 0.16 along c, with a root mean square of 3.73. On their own k-mesh, these sums have 0.15 states per eV and atom at the Fermi level.", "The resistivity times λ is 19.1 × 10⁻¹⁶ Ω m² along b, 81.1 along a and 19000 along c, with a harmonic mean of 46.4. A product of over 999 isn't given as a value, since it is only rough, and the k-mesh's noise can make it far too low.", "A plasma frequency under 0.2 eV may be mostly the k-mesh's noise.", "Its free electrons move almost only along one direction. Such a metal often opens a gap by a Peierls distortion, which needs a larger cell or less symmetry than the relaxation allows."]}, "run_times": {"this_property": ["r²SCAN+rVV10 single point with band energies (6 atoms, 240 k-points, bands at 73 k-points): 19 s on 4 vCPUs (AMD EPYC).", "r²SCAN+rVV10 single point with band energies, 6 runs (6 atoms, 240 k-points): from 13 s (bands at 192 k-points) to 37 s (bands at 1,235 k-points) on 16 vCPUs (AMD EPYC), summing to 1.8 min.", "BoltzTraP2, band interpolation and Boltzmann transport, 4 runs (6 atoms, 2 bands): from 4 s (73 irreducible k-points) to 8 s (1,235 irreducible k-points) on 4 vCPUs (Intel Xeon), summing to 20 s.", "Together these used 32 vCPU-minutes."]}}